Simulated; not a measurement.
{"formula": "SrCuAu2", "space_group": "R-3m", "property": "relaxed structure and formation energy", "method": {"name": "r²SCAN", "program": "dft", "known_error": "On alloys and other crystals with few anions or none in our tests, it missed measured formation enthalpies by 0.05 eV per atom and volumes by 1.5% on average. Its competing phases and elements may have used any of our builds. Put on one zero, their energies agreed within 0.13 meV per atom in nine of ten, but about one magnetic run in fifty ended in another state."}, "notes": ["A learned potential took the relaxation's first steps, and DFT finished it. No distortion of lower symmetry was looked for, except any that an order of spins or orbitals brings, so the crystal may be unstable against one.", "The values with spin–orbit coupling rest on a further run, with no atom moved. All the others leave it out.", "The hull is built from a list of measured and predicted phases of these elements, in the same method. Most of those were relaxed by a learned potential and then loosely by DFT, which in a few left the potential's cell as it was.", "In our tests the cohesive energies of 22 transition metals missed by 0.4 eV per atom on average, and a compound carries its elements' errors in proportion.", "The states at the Fermi level are averaged over about 0.1 eV.", "The formation energy is relative to fcc Sr (ferromagnetic in r²SCAN, unlike the real metal; the moments lower that metal by about 8 meV per Sr atom), fcc Cu and fcc Au.", "Our list of phases has no other structure of this formula, so none was compared."], "structure": {"cell": {"a": 4.457, "c": 15.803}, "sites": [["Sr", "3a", 0, 0, 0], ["Cu", "3b", 0, 0, 0.5], ["Au", "6c", 0, 0, 0.2055]], "relaxed_in": "r²SCAN", "before_relaxation": {"source": "a calculated one from the Alexandria database", "space_group": "R-3m", "cell": {"a": 4.516, "c": 15.894}, "sites": [["Sr", "3a", 0, 0, 0], ["Cu", "3b", 0, 0, 0.5], ["Au", "6c", 0, 0, 0.2065]]}}, "values": {"formation_energy_eV_per_atom": -0.497, "energy_above_hull_meV_per_atom": 98, "cohesive_energy_eV_per_atom": 3.63, "band_gap_eV": 0.0, "states_at_fermi_level_per_eV_per_atom": 0.25, "unenhanced_sommerfeld_coefficient_mJ_per_K2_per_mol_of_atoms": 0.59, "density_g_per_cm3": 9.99, "volume_Å3_per_atom": 22.65, "magnetic_order": "none", "formation_energy_with_spin_orbit_eV_per_atom": -0.498, "band_gap_with_spin_orbit_eV": 0.0, "states_at_fermi_level_with_spin_orbit_per_eV_per_atom": 0.26, "dimensions_of_bonding": 3, "is_polar": false, "nearest_neighbours_Å": {"Cu–Au": 2.65, "Sr–Au": 3.25}, "neighbours": {"Sr": "8 Au (2 at 3.25 and 6 at 3.27 Å) and 6 Cu at 3.68 Å", "Cu": "6 Au at 2.65 Å and 6 Sr at 3.68 Å [distorted icosahedron]", "Au": "3 Cu at 2.65 Å, 3 Au at 2.85 Å and 4 Sr (1 at 3.25 and 3 at 3.27 Å)"}, "lowest_mixture_of_other_formulas": [{"formula": "SrAu2", "space_group": "Imma", "share_of_atoms": 0.75, "formation_energy_eV_per_atom": -0.793, "structure_is_from": "the Materials Project"}, {"formula": "Cu", "share_of_atoms": 0.25}], "energy_above_that_mixture_meV_per_atom": 98}, "notes_on_the_results": {"notes": ["No lower state came from starting with parallel spins."]}, "run_times": {"relaxation_and_ground_state": ["The learned potential PET-MAD, first guess at the structure, which DFT may not use (4 atoms): 14 s on 4 vCPUs (AMD EPYC).", "r²SCAN single point, 4 runs (4 atoms): from 7 s (108 k-points, spin-polarised) to 14 s (432 k-points, spin-polarised, light settings) on 4 vCPUs (Intel Xeon), summing to 43 s.", "r²SCAN relaxation (4 atoms, 500 k-points, 5 steps): 14 s on 4 vCPUs (Intel Xeon).", "r²SCAN relaxation (4 atoms, 2,560 k-points, 6 steps): 26 s on 16 vCPUs (Intel Xeon).", "r²SCAN single point with band energies (4 atoms, 675 k-points, bands at 264 k-points): 27 s on 4 vCPUs (Intel Xeon).", "r²SCAN single point with density of states (4 atoms, 2,000 k-points): 25 s on 4 vCPUs (Intel Xeon).", "r²SCAN+SOC single point with density of states (4 atoms, 2,000 k-points): 16 s on 16 vCPUs (AMD EPYC).", "Together these used 19 vCPU-minutes."]}}